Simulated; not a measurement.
{"formula": "Mg3MnSe4", "space_group": "P-43m", "property": "Bader charges", "method": {"name": "r²SCAN+rVV10, with Bader's analysis of the density", "program": "our DFT code", "known_error": "In our tests on over 100 crystals, our DFT code's and VASP's mean charges of an element differed by 0.01 e in the median, and by about 0.3 e at most, in perchlorates, where our DFT code's match a calculation with all the electrons."}, "notes": ["A Bader charge is not an oxidation state: in a salt it's usually smaller, and in an alloy it also counts how the atoms share the space.", "Our own script averages the atoms' charges, and gives any maximum of the density on a bond between two like atoms of a non-metal or metalloid to those atoms.", "The remaining notes are on the crystal's structure and ground state.", "Without a U, the gap in r²SCAN+rVV10 of a compound with moments on an open d shell can be several times too narrow.", "r²SCAN+rVV10 can choose the wrong magnetic order, or give one to a crystal that really has none."], "values": {"mean_charges_e": {"Mg": 1.65, "Mn": 1.14, "Se": -1.52}, "mean_basin_volumes_Å3": {"Mg": 6.8, "Mn": 15.6, "Se": 42.6}}, "structure": {"cell": {"a": 5.908}, "sites": [["Mg", "3c", 0, 0.5, 0.5], ["Mn", "1a", 0, 0, 0], ["Se", "4e", 0.2482, 0.2482, 0.2482]], "relaxed_in": "r²SCAN+rVV10", "starting_structure": "a calculated one, made by putting other elements into a structure from the Materials Project or the Crystallography Open Database and relaxing it with the learned potential PET-OMat"}, "ground_state": {"method": "r²SCAN+rVV10", "program": "our DFT code", "energy_above_hull_meV_per_atom": 33, "magnetic_order": "antiferromagnetic"}, "run_times": {"this_property": ["Our DFT code, r²SCAN+rVV10 single point with Bader charges (16 atoms, 128 k-points, spin-polarised): 32 s on 16 vCPUs (AMD EPYC)."]}}